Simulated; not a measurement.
{"formula": "BaCaZrSnO6", "space_group": "F-43m", "property": "band gap under pressure", "method": {"name": "r²SCAN, from cells of slightly less and more volume with the shape and atoms relaxed, at 0 K", "program": "dft", "known_error": "In our tests of r²SCAN on nine mostly stiff crystals without moments, the gap's dE/d ln V was on average 1.0 eV from the measured one and its dE/dP 7 meV per GPa, though a soft crystal's error per GPa can be many times that."}, "notes": ["The slopes leave out spin–orbit coupling, which can change them.", "The remaining notes are on the crystal's structure and ground state.", "The gap in r²SCAN is typically 20 to 30% too narrow, by our tests."], "caution": "Some of these results are doubtful; see the notes after them.", "values": {"gap_slope_with_pressure_meV_per_GPa": 56.5, "gap_slope_with_log_volume_eV": -9.42, "least_direct_gap_slope_with_log_volume_eV": -9.42, "hydrostatic_bulk_modulus_GPa": 167}, "structure": {"cell": {"a": 8.233}, "sites": [["Ba", "4a", 0, 0, 0], ["Ca", "4b", 0.5, 0.5, 0.5], ["Zr", "4c", 0.25, 0.25, 0.25], ["Sn", "4d", 0.75, 0.75, 0.75], ["O", "24g", 0.5018, 0.25, 0.25]], "relaxed_in": "r²SCAN", "starting_structure": "a calculated one from the Alexandria database"}, "ground_state": {"method": "r²SCAN", "program": "dft", "energy_above_hull_meV_per_atom": 93, "band_gap_eV": 4.82, "band_gap_with_spin_orbit_eV": 4.82, "magnetic_order": "none"}, "notes_on_the_results": {"notes": ["With 2% less and more volume (steps of 0.02 in ln V), and the shape and atoms relaxed, the pressure changes by +3.48 and −3.19 GPa, which is a bulk modulus of 167 GPa.", "The r²SCAN gap changes by +188 meV when squeezed and by −189 meV when stretched, so dE/d ln V is −9.42 eV and dE/dP is 56.5 meV per GPa.", "The gap stays direct, so the least direct gap has nearly the same slope.", "A small strain leads to a lower energy, so the structure may be unstable, and these results are for it with its symmetry kept."]}, "run_times": {"this_property": ["r²SCAN relaxation in a fixed cell, 3 runs (10 atoms, 7×7×7 k-mesh): from 8 s (1 step) to 12 s (3 steps) on 4 vCPUs (AMD EPYC), summing to 30 s.", "r²SCAN single point with band energies, 3 runs (10 atoms, 4×4×4 k-mesh, bands at 22 k-points): 5 to 6 s each on 4 vCPUs (AMD EPYC), summing to 17 s.", "Together these used 3.1 vCPU-minutes."]}}